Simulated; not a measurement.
{"series": "on α-cristobalite SiO₂(101) with 4.9 single silanols per nm²: first MCl₅ binds at O–H and loses Cl as HCl; and in this step ZnEt₂ swaps Et for the grafted group's Cl", "what_changes": "the central atom M", "about": "These values are gathered from the members' own records, and the series may have further members that aren't given here. A pair of members is compared in the methods that have both. The methods disagree on it if two put it in opposite orders, each by more than any stated margin, and it's otherwise too close to tell if one is within that margin. Signs are counted likewise. A percentage is null where the mean size is within the margin. Agreement between methods doesn't show that they're right.", "quantities": [{"quantity": "the largest rise on the whole way from the reactants to the products, any desorption included, in eV", "methods_and_checks": ["Plane-wave PAW DFT on slabs in the DFT code, with no zero-point terms. A learned potential proposed the structures, r²SCAN+rVV10 converged them, and any other method is a single point on those. This sort of step hasn't been checked against measurements. Where 17 of our saddles' energies from the gas were set against experiments, mostly for small molecules on silicon and metals, r²SCAN+rVV10 was off by 0.38 eV on average (70% of their mean size), and too low in 16. On the same structures the error was 0.30 eV (55%) in rev-vdW-DF2, 0.28 eV (51%) in RPBE. RPBE has no dispersion term, so can put a state that dispersion binds, as it does a large adsorbed molecule, far too high. The methods' agreement is therefore also counted without it. A value “on a cluster” is a hybrid's on the slab, corrected to the named method on a cluster that is cut from it, and so isn't independent of that hybrid's."], "members": [{"member": "Mo", "note": "Its own record lists a doubt.", "r²SCAN+rVV10": 0.86, "HSE06-D3(BJ)": 0.78, "rev-vdW-DF2": 0.65, "RPBE": 0.52, "ωB97M-V on a cluster": 0.78}, {"member": "Ta", "note": "A path with no barrier was found. The rise from the adsorbed complex is unknown."}, {"member": "W", "r²SCAN+rVV10": 0.9, "HSE06-D3(BJ)": 0.82, "rev-vdW-DF2": 0.69, "RPBE": 0.59, "ωB97M-V on a cluster": 0.84}], "agreement": {"margin": 0.03, "all methods but RPBE and ωB97M-V on a cluster": {"on_each_member's_sign": {"agree": 2, "disagree": 0}, "on_each_pair's_order": {"agree": 1, "disagree": 0}}, "all methods": {"on_each_member's_sign": {"agree": 2, "disagree": 0}, "on_each_pair's_order": {"agree": 1, "disagree": 0}}, "HSE06-D3(BJ) against r²SCAN+rVV10": {"on_each_member's_sign": {"agree": 2, "disagree": 0}, "on_each_pair's_order": {"agree": 1, "disagree": 0}, "mean_difference": -0.08, "mean_absolute_difference_as_percent_of_the_mean_size": 9.1, "mean_absolute_difference_in_changes_between_members_as_percent_of_their_mean_size": 0.0}, "rev-vdW-DF2 against r²SCAN+rVV10": {"on_each_member's_sign": {"agree": 2, "disagree": 0}, "on_each_pair's_order": {"agree": 1, "disagree": 0}, "mean_difference": -0.21, "mean_absolute_difference_as_percent_of_the_mean_size": 23.9, "mean_absolute_difference_in_changes_between_members_as_percent_of_their_mean_size": 0.0}, "RPBE against r²SCAN+rVV10": {"on_each_member's_sign": {"agree": 2, "disagree": 0}, "on_each_pair's_order": {"agree": 1, "disagree": 0}, "mean_difference": -0.325, "mean_absolute_difference_as_percent_of_the_mean_size": 36.9, "mean_absolute_difference_in_changes_between_members_as_percent_of_their_mean_size": 75.0}, "ωB97M-V on a cluster against r²SCAN+rVV10": {"on_each_member's_sign": {"agree": 2, "disagree": 0}, "on_each_pair's_order": {"agree": 1, "disagree": 0}, "mean_difference": -0.07, "mean_absolute_difference_as_percent_of_the_mean_size": 8.0, "mean_absolute_difference_in_changes_between_members_as_percent_of_their_mean_size": 50.0}}}, {"quantity": "the saddle's energy from the gas, in eV", "methods_and_checks": ["Plane-wave PAW DFT on slabs in the DFT code, with no zero-point terms. A learned potential proposed the structures, r²SCAN+rVV10 converged them, and any other method is a single point on those. This sort of step hasn't been checked against measurements. Where 17 of our saddles' energies from the gas were set against experiments, mostly for small molecules on silicon and metals, r²SCAN+rVV10 was off by 0.38 eV on average (70% of their mean size), and too low in 16. On the same structures the error was 0.30 eV (55%) in rev-vdW-DF2, 0.28 eV (51%) in RPBE. RPBE has no dispersion term, so can put a state that dispersion binds, as it does a large adsorbed molecule, far too high. The methods' agreement is therefore also counted without it. A value “on a cluster” is a hybrid's on the slab, corrected to the named method on a cluster that is cut from it, and so isn't independent of that hybrid's."], "members": [{"member": "Mo", "note": "Its own record lists a doubt.", "r²SCAN+rVV10": -0.86, "HSE06-D3(BJ)": -0.76, "rev-vdW-DF2": -0.43, "RPBE": 0.52}, {"member": "Ta", "note": "A path with no barrier was found."}, {"member": "W", "r²SCAN+rVV10": -0.57, "HSE06-D3(BJ)": -0.68, "rev-vdW-DF2": -0.4, "RPBE": 0.59, "ωB97M-V on a cluster": -0.51}], "agreement": {"margin": 0.03, "all methods but RPBE and ωB97M-V on a cluster": {"on_each_member's_sign": {"agree": 2, "disagree": 0}, "on_each_pair's_order": {"agree": 0, "disagree": 0, "too_close_to_tell": 1}}, "all methods": {"on_each_member's_sign": {"agree": 0, "disagree": 2}, "on_each_pair's_order": {"agree": 0, "disagree": 0, "too_close_to_tell": 1}}, "HSE06-D3(BJ) against r²SCAN+rVV10": {"on_each_member's_sign": {"agree": 2, "disagree": 0}, "on_each_pair's_order": {"agree": 1, "disagree": 0}, "mean_difference": -0.005, "mean_absolute_difference_as_percent_of_the_mean_size": 14.7, "mean_absolute_difference_in_changes_between_members_as_percent_of_their_mean_size": 72.4}, "rev-vdW-DF2 against r²SCAN+rVV10": {"on_each_member's_sign": {"agree": 2, "disagree": 0}, "on_each_pair's_order": {"agree": 0, "disagree": 0, "too_close_to_tell": 1}, "mean_difference": 0.3, "mean_absolute_difference_as_percent_of_the_mean_size": 42.0, "mean_absolute_difference_in_changes_between_members_as_percent_of_their_mean_size": 89.7}, "RPBE against r²SCAN+rVV10": {"on_each_member's_sign": {"agree": 0, "disagree": 2}, "on_each_pair's_order": {"agree": 1, "disagree": 0}, "mean_difference": 1.27, "mean_absolute_difference_as_percent_of_the_mean_size": 177.6, "mean_absolute_difference_in_changes_between_members_as_percent_of_their_mean_size": 75.9}}}, {"quantity": "the adsorption energy, in eV"}, {"quantity": "the reaction energy, in eV", "methods_and_checks": ["Plane-wave PAW DFT on slabs in the DFT code, with no zero-point terms. A learned potential proposed the structures, r²SCAN+rVV10 converged them, and any other method is a single point on those. This sort of step hasn't been checked against measurements. Where 17 of our saddles' energies from the gas were set against experiments, mostly for small molecules on silicon and metals, r²SCAN+rVV10 was off by 0.38 eV on average (70% of their mean size), and too low in 16. On the same structures the error was 0.30 eV (55%) in rev-vdW-DF2, 0.28 eV (51%) in RPBE. RPBE has no dispersion term, so can put a state that dispersion binds, as it does a large adsorbed molecule, far too high. The methods' agreement is therefore also counted without it. A value “on a cluster” is a hybrid's on the slab, corrected to the named method on a cluster that is cut from it, and so isn't independent of that hybrid's."], "members": [{"member": "Mo", "note": "Its own record lists a doubt.", "r²SCAN+rVV10": -0.88, "HSE06-D3(BJ)": -0.94, "rev-vdW-DF2": -0.71, "RPBE": -0.47, "ωB97M-V on a cluster": -1.03}, {"member": "Ta", "note": "In RPBE another of its products lies lower.", "r²SCAN+rVV10": -0.33, "HSE06-D3(BJ)": -0.41, "rev-vdW-DF2": -0.26, "RPBE": -0.25}, {"member": "W", "note": "In HSE06-D3(BJ) and RPBE another of its products lies lower.", "r²SCAN+rVV10": -0.72, "HSE06-D3(BJ)": -0.79, "rev-vdW-DF2": -0.63, "RPBE": -0.62}], "agreement": {"margin": 0.03, "all methods but RPBE and ωB97M-V on a cluster": {"on_each_member's_sign": {"agree": 3, "disagree": 0}, "on_each_pair's_order": {"agree": 3, "disagree": 0}}, "all methods": {"on_each_member's_sign": {"agree": 3, "disagree": 0}, "on_each_pair's_order": {"agree": 2, "disagree": 1}}, "HSE06-D3(BJ) against r²SCAN+rVV10": {"on_each_member's_sign": {"agree": 3, "disagree": 0}, "on_each_pair's_order": {"agree": 3, "disagree": 0}, "mean_difference": -0.07, "mean_absolute_difference_as_percent_of_the_mean_size": 10.9, "mean_absolute_difference_in_changes_between_members_as_percent_of_their_mean_size": 3.6}, "rev-vdW-DF2 against r²SCAN+rVV10": {"on_each_member's_sign": {"agree": 3, "disagree": 0}, "on_each_pair's_order": {"agree": 3, "disagree": 0}, "mean_difference": 0.11, "mean_absolute_difference_as_percent_of_the_mean_size": 17.1, "mean_absolute_difference_in_changes_between_members_as_percent_of_their_mean_size": 18.2}, "RPBE against r²SCAN+rVV10": {"on_each_member's_sign": {"agree": 3, "disagree": 0}, "on_each_pair's_order": {"agree": 2, "disagree": 1}, "mean_difference": 0.197, "mean_absolute_difference_as_percent_of_the_mean_size": 30.6, "mean_absolute_difference_in_changes_between_members_as_percent_of_their_mean_size": 60.0}}}]}